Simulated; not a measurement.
{"fragment": "CH3C(CH)O", "formula": "C3H4O", "face": "RuAl(100)", "about": "Part of a network of reactions for the thermal atomic layer deposition of RuAl on itself. The slab was cut from the crystal at rev-vdW-DF2's lattice (a = 2.993 Å), and is 8.8 Å thick, with its lowest 57% of atoms held and Al outermost. In rev-vdW-DF2 it had the lowest surface energy of 8 endings of 5 low-index faces that aren't polar, each in its smallest cell, at chemical potentials midway between those of the film's equilibria with its two neighbouring solids. In rev-vdW-DF2's tests of this slab with Cl, CO and an adatom, a finer k-mesh than the energies' moved an energy of adsorption by up to 0.02 eV (0.9%), a wider cell (where the site was the same) by 0.02 eV (0.9%), and more held layers by 0.02 eV (1.2%), where the percentages are of those energies' mean size.", "method": "Plane-wave PAW DFT. rev-vdW-DF2 made the structures and vibrations, from starts that learned potentials proposed, and r²SCAN+rVV10, optB88-vdW and RPBE are single points on those structures. optB88-vdW is close kin to rev-vdW-DF2, so their agreement shows little, and RPBE has no dispersion, so it binds large fragments too weakly. A star marks what is adsorbed. Each fragment is alone in its cell on a clean face, where a film that grows is crowded and rough. Energies are electronic, with no zero-point energy unless they say so. The slab is Al48Ru36, with its lowest 48 atoms held, in a cell of 1.07 nm² by 27.5 Å, with a dipole correction. Its k-mesh is 2×2 shifted for structures and 3×3 for energies, which are extrapolated from a Gaussian smearing of 0.2 eV. Each energy had a search for lower electronic states. rev-vdW-DF2's also tested for a magnet, and the other methods have spin only where it found one. Free molecules and solids were relaxed in rev-vdW-DF2 too, in cells and meshes of their own, and each method has one cutoff for them and the slab. Atoms count as bonded within 1.22 times the sum of their covalent radii plus 0.1 Å, and hollows of different stacking aren't told apart. Wavenumbers are with the slab held still, so by the reduced mass the stretch of a bond to one of its atoms is too low, by up to about half where that atom is much the lighter.", "search": "The learned potential PET-MAD relaxed 112 starts, which were made by docking it at random sites. It then tried 64 changes to the lowest. Another learned potential relaxed 144 more starts. DFT relaxed 5 of the proposed structures.", "known_errors": ["Against 9 binding energies of H, O and small molecules on Ru, Rh and Ir, derived from measurements, the mean absolute error was 0.33 eV (29% of the mean size) in rev-vdW-DF2, 0.49 (43%) in r²SCAN+rVV10, 0.33 (29%) in optB88-vdW and 0.29 (25%) in RPBE. In rev-vdW-DF2, all of them were too strong. RPBE's error is mostly that of NH₃ and two alkanes, which it binds too weakly or not at all. In rev-vdW-DF2, 7 differences between them of over 0.2 eV (0.61 on average) were 25% off, and 100% had the right sign. So rev-vdW-DF2 missed our pass mark (0.2 eV and 25%, with differences under 50% off and 85% right in sign). Trends between faces are barely tested. No measured case had a halogen, a precursor or a large ligand, or was on Mo or a compound.", "A random 75 early fragments were searched again, about three times as hard and from another seed. In rev-vdW-DF2 that found a state over 0.1 eV lower (3% of a mean formation energy) in 6 of them, by at most 0.8 eV. The larger ones among them had had about 50 to 65 starts on PET-MAD, where later ones have 112."], "formation_energy_eV": {"reaction": "3 CH4(g) + H2O(g) → CH3C(CH)O* + 5 H2(g)", "rev-vdW-DF2": 1.82, "r²SCAN+rVV10": 2.34, "optB88-vdW": 1.59, "RPBE": 2.7, "range": "1.11 eV, 53% of their mean size (0.75 eV without RPBE)", "signs": "agree"}, "in_rev-vdW-DF2": {"bonded": "C to 1 Al; O to 1 Al", "bonds_to_the_slab_Å": {"C1–Al(s)": [1.96], "O8–Al(s)": [1.78]}, "own_bonds_Å": {"C1–H2": 1.1, "C1–C3": 1.37, "C3–C4": 1.5, "C4–H5": 1.1, "C4–H6": 1.1, "C4–H7": 1.1, "C3–O8": 1.35}, "bader_charge_e": -1.61, "bader_charges_e": {"C1": -0.77, "H2": -0.03, "C3": 0.53, "C4": 0.03, "H5": 0.0, "H6": 0.0, "H7": -0.0, "O8": -1.38}, "work_function_eV": {"clean": 3.36, "with_it": 3.9}, "largest_move_of_a_slab_atom_Å": 0.27, "poses_and_their_eV_above_it_on_the_structures_mesh": [["C to 1 Al; O to 1 Al", 0.0], ["C to 2 Al; O to 1 Al", 0.04], ["C to 1 Al; O to 2 Al", 0.09], ["C to 2 Al and 1 Ru; O to 1 Al", 0.27]], "structure_Å": "C1 0.00 0.00 2.20; H2 0.45 0.66 2.95; C3 -0.70 -1.05 2.72; C4 -0.86 -1.31 4.20; H5 -1.93 -1.34 4.46; H6 -0.45 -2.30 4.45; H7 -0.37 -0.55 4.81; O8 -1.33 -1.99 1.98; Al(s) 0.20 0.30 0.27; Al(s) -1.43 -2.13 0.21"}, "run_times": ["a search for a fragment's poses with the learned potential PET-MAD (92 atoms): 496 s on 16 vCPUs (AMD EPYC).", "relaxations with a learned potential, and not DFT (92 atoms): 20 s on one shared H100.", "rev-vdW-DF2 relaxation of a slab, 6 runs (84 to 92 atoms): 28 to 215 s each on 16 vCPUs (AMD EPYC).", "rev-vdW-DF2 single point on a slab, with a search for lower electronic states, 4 runs (84 to 92 atoms): 16 to 419 s each on 16 vCPUs (AMD EPYC).", "r²SCAN+rVV10 single point on a slab, with a search for lower electronic states, 2 runs (84 to 92 atoms): 105 to 159 s each on 16 vCPUs (AMD EPYC).", "optB88-vdW single point on a slab, with a search for lower electronic states, 2 runs (84 to 92 atoms): 30 to 60 s each on 16 vCPUs (AMD EPYC).", "RPBE single point on a slab, with a search for lower electronic states, 2 runs (84 to 92 atoms): 25 to 43 s each on 16 vCPUs (AMD EPYC).", "rev-vdW-DF2 force constants of an adsorbate by finite differences in the DFT code, 2 runs (92 atoms): 453 to 478 s each on 16 vCPUs (AMD EPYC)."]}